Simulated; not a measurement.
{"formula": "Mo3Cr3B4", "space_group": "Amm2", "property": "magnetic moments under pressure", "method": {"name": "r²SCAN, from cells of slightly less and more volume with the shape and atoms relaxed, at 0 K", "program": "dft", "known_error": "In our tests of r²SCAN on three strongly magnetic metals, the net moment's fall with pressure was within 12% of the measured one in two of them, but three times too small in YFe₂, and in 29 crystals whose d ln m/d ln V was 1 or more, another meta-GGA found no magnetic order in half, and typically differed by a factor of two in the rest."}, "notes": ["The remaining notes are on the crystal's structure and ground state.", "r²SCAN puts the magnetic metals Cr, Fe and Co too low in energy beside many of their compounds, so one that has been made can seem unstable, most of all where that element is among its competing phases.", "r²SCAN can give a metal moments that are too large, or that the real one lacks, and can choose the wrong order."], "caution": "The crystal's structure or ground state is in some doubt; see the notes after the results.", "values": {"log_moment_slope_with_log_volume": 7.74, "hydrostatic_bulk_modulus_GPa": 262}, "structure": {"cell": {"a": 3.101, "b": 8.149, "c": 8.1}, "sites": [["Mo", "2a", 0, 0, 0], ["Mo", "4d", 0, 0.1775, 0.3261], ["Cr", "2a", 0, 0, 0.6472], ["Cr", "4e", 0.5, 0.2484, 0.5754], ["B", "2b", 0.5, 0, 0.2117], ["B", "2b", 0.5, 0, 0.4461], ["B", "4e", 0.5, 0.1111, 0.8178]], "relaxed_in": "r²SCAN", "starting_structure": "a calculated one from the Alexandria database"}, "ground_state": {"method": "r²SCAN", "program": "dft", "energy_above_hull_meV_per_atom": 32, "magnetic_order": "antiferromagnetic"}, "notes_on_the_results": {"notes": ["With 2% less and more volume (steps of 0.02 in ln V), and the shape and atoms relaxed, in the same magnetic order, the pressure changes by +5.59 and −4.89 GPa, which is a bulk modulus of 262 GPa. Each 1% of volume changes a by 0.31%, b by 0.31% and c by 0.38%.", "The integral of the spin density's size, which is 0.44 μB per atom, changes by −14.12% when squeezed and by +16.85% when stretched, so d ln m/d ln V is 7.74.", "The remaining notes are on the crystal's structure and ground state.", "Learned potentials relaxed some other structures of this formula and put them higher, and DFT didn't calculate them, so one may still be lower."]}, "run_times": {"this_property": ["r²SCAN relaxation in a fixed cell, 8 runs (20 atoms, 450 k-points, spin-polarised): from 31 s to 1.8 min (both of those: 3 steps) on 16 vCPUs, summing to 6.8 min."]}}